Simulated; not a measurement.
{"formula": "K3FeS3", "space_group": "P2_1/c", "property": "Bader charges", "method": {"name": "r²SCAN+rVV10, with Bader's analysis of the density", "program": "our DFT code", "known_error": "In our tests on over 100 crystals, our DFT code's and VASP's mean charges of an element differed by 0.01 e in the median, and by about 0.3 e at most, in perchlorates, where our DFT code's match a calculation with all the electrons."}, "notes": ["Sites are numbered by element in the order of the structure's list, and are given only where an element's atoms differ by 0.05 e or more.", "A Bader charge is not an oxidation state: in a salt it's usually smaller, and in an alloy it also counts how the atoms share the space.", "Our own script averages the atoms' charges, and gives any maximum of the density on a bond between two like atoms of a non-metal or metalloid to those atoms.", "The remaining notes are on the crystal's structure and ground state.", "Without a U, the gap in r²SCAN+rVV10 of a compound with moments on an open d shell can be several times too narrow.", "r²SCAN+rVV10 can choose the wrong magnetic order, or give one to a crystal that really has none."], "values": {"mean_charges_e": {"K": 0.81, "Fe": 1.16, "S": -1.19}, "charges_of_unlike_sites_e": {"S1": -1.25, "S2": -1.1, "S3": -1.23}, "mean_basin_volumes_Å3": {"K": 21.8, "Fe": 11.8, "S": 36.5}}, "structure": {"cell": {"a": 7.672, "b": 12.327, "c": 9.96, "beta": 127.49}, "sites": [["K", "4e", 0.1132, 0.133, 0.479], ["K", "4e", 0.1463, 0.0763, 0.8925], ["K", "4e", 0.3747, 0.6871, 0.5793], ["Fe", "4e", 0.4385, 0.0565, 0.3465], ["S", "4e", 0.1447, 0.1671, 0.1891], ["S", "4e", 0.352, 0.6132, 0.8776], ["S", "4e", 0.374, 0.5496, 0.2589]], "relaxed_in": "r²SCAN+rVV10", "starting_structure": "a calculated one from the Materials Project"}, "ground_state": {"method": "r²SCAN+rVV10", "program": "our DFT code", "energy_above_hull_meV_per_atom": 0, "magnetic_order": "antiferromagnetic"}, "run_times": {"this_property": ["Our DFT code, r²SCAN+rVV10 single point with Bader charges (56 atoms, 36 k-points, spin-polarised): 2.8 min on 16 vCPUs (AMD EPYC)."]}}